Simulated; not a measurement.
{"fragment": "cyclo[C(CH2CH3)(O)CHCCHCH]", "formula": "C7H8O", "face": "Rh(211)", "about": "Part of a network of reactions for the thermal atomic layer deposition of Rh on itself. The slab was cut from the crystal at rev-vdW-DF2's lattice (a = 3.811 Å), and is 8.4 Å thick, with its lowest 50% of atoms held. It has (111) terraces three atoms wide, between (100) steps. In rev-vdW-DF2's tests of this slab with Cl, CO and an adatom, a finer k-mesh than the energies' moved an energy of adsorption by up to 0.02 eV (1.3%), a wider cell (where the site was the same) by 0.006 eV (0.4%), and more held layers by 0.03 eV (1.7%), where the percentages are of those energies' mean size. The clean slab has no moment in rev-vdW-DF2, but r²SCAN+rVV10 has a magnetic state that is 2 meV an atom lower, which isn't used.", "method": "Plane-wave PAW DFT. rev-vdW-DF2 made the structures and vibrations, from starts that learned potentials proposed, and r²SCAN+rVV10, optB88-vdW and RPBE are single points on those structures. optB88-vdW is close kin to rev-vdW-DF2, so their agreement shows little, and RPBE has no dispersion, so it binds large fragments too weakly. A star marks what is adsorbed. Each fragment is alone in its cell on a clean face, where a film that grows is crowded and rough. Energies are electronic, with no zero-point energy unless they say so. The slab is Rh72, with its lowest 36 atoms held, in a cell of 1.07 nm² by 27.5 Å, with a dipole correction. Its k-mesh is 2×2 shifted for structures and 3×3 for energies, which are extrapolated from a Gaussian smearing of 0.2 eV. Each energy had a search for lower electronic states. rev-vdW-DF2's also tested for a magnet, and the other methods have spin only where it found one. Free molecules and solids were relaxed in rev-vdW-DF2 too, in cells and meshes of their own, and each method has one cutoff for them and the slab. Atoms count as bonded within 1.22 times the sum of their covalent radii plus 0.1 Å, and hollows of different stacking aren't told apart. Wavenumbers are with the slab held still, so by the reduced mass the stretch of a bond to one of its atoms is too low, by up to about half where that atom is much the lighter.", "search": "The learned potential PET-MAD relaxed 112 starts, which were made by docking it at random sites. It then tried 96 changes to the lowest. Another learned potential relaxed 144 more starts. DFT relaxed 5 of the proposed structures.", "known_errors": ["Against 9 binding energies of H, O and small molecules on Ru, Rh and Ir, derived from measurements, the mean absolute error was 0.33 eV (29% of the mean size) in rev-vdW-DF2, 0.49 (43%) in r²SCAN+rVV10, 0.33 (29%) in optB88-vdW and 0.29 (25%) in RPBE. In rev-vdW-DF2, all of them were too strong. RPBE's error is mostly that of NH₃ and two alkanes, which it binds too weakly or not at all. In rev-vdW-DF2, 7 differences between them of over 0.2 eV (0.61 on average) were 25% off, and 100% had the right sign. So rev-vdW-DF2 missed our pass mark (0.2 eV and 25%, with differences under 50% off and 85% right in sign). Trends between faces are barely tested. No measured case had a halogen, a precursor or a large ligand, or was on Mo or a compound.", "A random 75 early fragments were searched again, about three times as hard and from another seed. In rev-vdW-DF2 that found a state over 0.1 eV lower (3% of a mean formation energy) in 6 of them, by at most 0.8 eV. The larger ones among them had had about 50 to 65 starts on PET-MAD, where later ones have 112."], "first_starts_that_became_something_else_on_PET-MAD": {"[CH3][CH2][C]12[CH][C][CH][CH]1[O]2*": 5, "CH3CH2C(O)CHCCHCH*": 5, "cyclo[C(CH2CH3)(O)CCCHCH]* + H*": 2, "CH3CH2CO* + CHCHCCH*": 1, "others": 3}, "formation_energy_eV": {"reaction": "7 CH4(g) + H2O(g) → cyclo[C(CH2CH3)(O)CHCCHCH]* + 11 H2(g)", "rev-vdW-DF2": 6.23, "r²SCAN+rVV10": 6.8, "optB88-vdW": 6.28, "RPBE": 9.38, "range": "3.15 eV, 44% of their mean size (0.57 eV without RPBE)", "signs": "agree"}, "in_rev-vdW-DF2": {"bonded": "O to 2 Rh; C to 1 Rh (×3); C to 2 Rh", "bonds_to_the_slab_Å": {"O9–Rh(s)": [2.04, 2.11], "C10–Rh(s)": [2.08], "C12–Rh(s)": [2.03, 2.12], "C13–Rh(s)": [2.2], "C15–Rh(s)": [2.12]}, "own_bonds_Å": {"C1–C5": 1.53, "C5–C8": 1.53, "C8–O9": 1.45, "C8–C10": 1.55, "C10–C12": 1.49, "C12–C13": 1.48, "C8–C15": 1.54, "C13–C15": 1.44}, "bader_charge_e": -0.78, "bader_charges_e": {"C1": 0.02, "C5": 0.06, "C8": 0.46, "O9": -0.91, "C10": -0.11, "C12": -0.2, "C13": -0.1, "C15": -0.11}, "work_function_eV": {"clean": 5.15, "with_it": 4.51}, "d_band_centre_of_the_bonded_atoms_when_clean_eV": -1.78, "largest_move_of_a_slab_atom_Å": 0.15, "wavenumbers_cm-1": "87 101 138 173 217 249 263 288 344 373 422 430 515 541 583 633 711 743 765 793 815 873 903 930 949 988 1004 1049 1071 1087 1124 1178 1229 1252 1283 1306 1355 1417 1438 1444 2916 2920 2932 2944 2953 2992 3007 3033", "poses_and_their_eV_above_it_on_the_structures_mesh": [["O to 2 Rh; C to 1 Rh (×3); C to 2 Rh", 0.0], ["O to 2 Rh; C to 1 Rh (×3); C to 2 Rh", 0.04], ["O to 2 Rh; C to 1 Rh (×3); C to 2 Rh", 0.08], ["O to 2 Rh; C to 1 Rh (×3); C to 2 Rh", 0.15], ["C to 1 Rh (×4); O to 2 Rh; C to 2 Rh", 0.3]], "structure_Å": "C1 0.00 0.00 2.91; H2 0.42 -0.72 2.19; H3 0.46 -0.19 3.89; H4 0.30 1.01 2.59; C5 -1.52 -0.14 2.99; H6 -1.94 0.58 3.71; H7 -1.78 -1.15 3.35; C8 -2.23 0.07 1.65; O9 -1.69 -0.94 0.75; C10 -2.04 1.50 1.08; H11 -1.59 2.18 1.83; C12 -3.36 1.94 0.57; C13 -4.39 1.16 1.28; H14 -5.30 1.62 1.68; C15 -3.76 -0.03 1.81; H16 -4.15 -0.57 2.67; Rh(s) -1.37 -0.61 -1.31; Rh(s) -2.88 -2.44 0.03; Rh(s) -1.00 1.93 -0.67; Rh(s) -3.50 1.09 -1.37; Rh(s) -3.20 3.61 -0.58; Rh(s) -4.87 -0.63 0.10"}, "run_times": ["a search for a fragment's poses with the learned potential PET-MAD (88 atoms): 687 s on 16 vCPUs (Intel Xeon).", "relaxations with a learned potential, and not DFT (88 atoms): 29 s on one shared H100.", "rev-vdW-DF2 relaxation of a slab, 6 runs (72 to 88 atoms): 34 to 358 s each on 16 vCPUs (AMD EPYC, Intel Xeon).", "rev-vdW-DF2 single point on a slab, with a search for lower electronic states, 3 runs (72 to 88 atoms): 21 to 435 s each on 16 vCPUs (AMD EPYC).", "r²SCAN+rVV10 single point on a slab, with a search for lower electronic states, 2 runs (72 to 88 atoms): 139 to 760 s each on 16 vCPUs (AMD EPYC, Intel Xeon).", "optB88-vdW single point on a slab, with a search for lower electronic states, 2 runs (72 to 88 atoms): 38 to 56 s each on 16 vCPUs (AMD EPYC).", "RPBE single point on a slab, with a search for lower electronic states, 2 runs (72 to 88 atoms): 29 to 139 s each on 16 vCPUs (AMD EPYC, Intel Xeon).", "rev-vdW-DF2 force constants of an adsorbate by finite differences in the DFT code, 3 runs (88 atoms): 1,007 to 1,257 s each on 16 vCPUs (AMD EPYC, Intel Xeon)."]}